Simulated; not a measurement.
{"formula": "MgVRuRh", "space_group": "F-43m", "property": "orbital make-up of the electronic states", "method": {"name": "r²SCAN, with Löwdin's projections of the states", "program": "our DFT code", "known_error": "In our tests on 61 crystals, our DFT code and VASP agreed within 0.05 eV on a centre and 1 point on a share nine times in ten, but another choice of orbitals often changes a share by 10 to 60% of itself, and typically moves a centre by 0.1 eV, or by 0.3 for an early metal's d and 0.7 for a metal's p."}, "notes": ["Our DFT code projects the states on free atoms' orbitals, made orthogonal by Löwdin's method, and our own script averages over energy, so counts and shares are approximate.", "A shell's centre is the mean energy of the middle 80% of its filled states, over all its element's atoms, and its marks are the means around their 10% and 90% points. Its count includes its share of the bonds, so a formally empty shell has one too.", "Energies are from the Fermi level, and states are counted down to −12 eV, or −17 for V 3d. A shell may have gaps between its marks, so its centre is a mean and needn't be a level. Weight in a distant band can pull a mark far out, and the centre too.", "Densities of states are of both spins, and are converged to about 5%, except beside narrow peaks and in dips. Those at the Fermi level are averaged over about 0.1 eV, so beside a steep edge they take in its tail.", "The rest of the states lies in shells that aren't named, such as most elements' outer s, or in no orbital, as between the atoms. Most metals' empty p shells aren't projected on, so their neighbours' counts and shares take in part of that weight."], "structure": {"cell": {"a": 6.04}, "sites": [["Mg", "4a", 0, 0, 0], ["V", "4b", 0.5, 0.5, 0.5], ["Ru", "4c", 0.25, 0.25, 0.25], ["Rh", "4d", 0.75, 0.75, 0.75]], "relaxed_in": "r²SCAN", "starting_structure": "a calculated one from the Alexandria database"}, "values": {"filled_shells": {"V 3d": {"electrons_per_atom": 3.8, "centre_eV": -2.7, "lower_mark_eV": -4.6, "upper_mark_eV": -0.9}, "Ru 4d": {"electrons_per_atom": 7.6, "centre_eV": -2.71, "lower_mark_eV": -4.6, "upper_mark_eV": -1.3}, "Rh 4d": {"electrons_per_atom": 8.4, "centre_eV": -3.36, "lower_mark_eV": -4.8, "upper_mark_eV": -1.5}}, "states_at_the_fermi_level_per_eV_per_atom": 0.075, "mean_states_per_eV_per_atom_in_ranges_from_the_fermi_level": {"−1.5 to 0 eV": 0.59, "−0.3 to 0 eV": 0.071, "0 to 0.3 eV": 0.26, "0 to 1.5 eV": 1.35}, "shares_at_the_fermi_level_percent": {"V 3d": 56, "Ru 4d": 14, "Rh 4d": 13, "the rest": 18}, "states_at_the_fermi_level_per_eV_per_atom_of_its_element": {"V 3d": 0.17, "Ru 4d": 0.041, "Rh 4d": 0.038}}, "ground_state": {"method": "r²SCAN", "program": "our DFT code", "energy_above_hull_meV_per_atom": 55, "magnetic_order": "none"}, "notes_on_the_results": {"notes": ["Within 1.5 eV of the Fermi level the density of states, per eV and atom and averaged over about 0.1 eV, is highest (2.35) at +0.70 eV. It stays above half of that from +0.38 to +1.38 eV. Within 1.5 eV of the Fermi level it is lowest (0.055) at −0.05 eV."]}, "run_times": {"this_property": ["Our DFT code, r²SCAN single point with density of states (4 atoms, 10×10×10 k-mesh, 19×19×19 k-mesh for the density of states): 19 s on 4 vCPUs (AMD EPYC)."]}}